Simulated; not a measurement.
{"formula": "InNbO4", "space_group": "C2/m", "property": "point defect", "of": {"defect": "Ni on Nb's site"}, "method": {"name": "HSE06 supercell at one k-point, with the atoms held where r²SCAN left them after a search in PBEsol, and corrected for its size", "program": "VASP 6.6.1, with our DFT code for the band gap and the permittivities, and pydefect 0.10.1 for the correction", "known_error": "Twelve levels of V to Ni in five semiconductors, none an oxide or halide, lay 0.2 eV too near the valence band on average and up to 0.75."}, "notes": ["Charges from +3 to −3 were calculated, in a supercell of 72 atoms whose images lie 9.9 Å apart. There, at one mean-value k-point, away from Γ, VASP relaxed 38 defect structures with PBEsol, and then, with r²SCAN, the best at each charge that the defect held. A relaxation stops, often at its first step in the second functional, once it is predicted to gain under 4 meV more in the first or 8 meV in the second, and that gain is counted. One that runs out of steps may have up to 50 meV left. The size correction (after Kumagai and Oba) uses a static permittivity of 11 to 32 by axis.", "Only the nearest neighbours are listed, so longer bonds may be left out.", "The remaining notes are on the crystal's structure and ground state.", "In a wide-gap oxide of Ti, V, Nb, Ta, Mo or W, the gap in r²SCAN is typically 0 to 15% below the measured edge of absorption, by our tests."], "caution": "Some of these results are doubtful; see the notes after them.", "structure": {"cell": {"a": 13.252, "b": 3.89, "c": 6.967, "beta": 107.35}, "sites": [["In", "4i", 0.1942, 0, 0.2986], ["Nb", "4i", 0.0985, 0, 0.7177], ["O", "4i", 0.0502, 0, 0.3695], ["O", "4i", 0.1312, 0, 0.9877], ["O", "4i", 0.2468, 0, 0.6472], ["O", "4i", 0.3731, 0, 0.3051]], "relaxed_in": "r²SCAN", "starting_structure": "a calculated one from the Open Quantum Materials Database"}, "values": {"host_band_gap_eV": 5.05, "stable_charges": [3, 2, 1, -1, -2, -3], "transition_levels": [{"charges": "+3/+2", "above_valence_band_eV": 0.07, "below_conduction_band_eV": 4.98}, {"charges": "+2/+1", "above_valence_band_eV": 1.07, "below_conduction_band_eV": 3.99}, {"charges": "+1/-1", "above_valence_band_eV": 1.73, "below_conduction_band_eV": 3.32}, {"charges": "-1/-2", "above_valence_band_eV": 1.9, "below_conduction_band_eV": 3.15}, {"charges": "-2/-3", "above_valence_band_eV": 3.2, "below_conduction_band_eV": 1.85}]}, "ground_state": {"method": "r²SCAN", "program": "our DFT code", "energy_above_hull_meV_per_atom": 45, "magnetic_order": "none"}, "notes_on_the_results": {"notes": ["VASP then ran HSE06 on seven of the defect's structures and on the perfect cell, with the atoms held. Those are the states that were stable in r²SCAN or might become so, with any other spin that lay lowest in PBEsol but that neither of the two could hold, and the hybrid hasn't tested any other charge. The valence-band top is the perfect cell's highest level, moved by r²SCAN's step from its k-point to the true top, and the gap of 5.1 eV is HSE06's by our DFT code.", "As the Fermi level rises through the gap, the defect's charge goes from +3 to +2, then +1, then −1, then −2, then −3. (+3/+2) lies 0.07 eV above the valence-band top and 4.98 eV below the conduction-band bottom. (+2/+1) lies 1.07 eV above the valence-band top and 3.99 eV below the conduction-band bottom. (+1/−1) lies 1.73 eV above the valence-band top and 3.32 eV below the conduction-band bottom. It takes more than one electron at once (negative U), and there the charge 0 lies 0.41 eV higher. (−1/−2) lies 1.90 eV above the valence-band top and 3.15 eV below the conduction-band bottom. (−2/−3) lies 3.20 eV above the valence-band top and 1.85 eV below the conduction-band bottom.", "Counting from the valence-band top, the study from r²SCAN's energies, in the same gap, has (+3/+2) at 0.32 eV; (+2/+1) at 1.01 eV; (+1/0) at 1.77 eV; (0/−1) at 1.83 eV; (−1/−2) at 2.16 eV; (−2/−3) at 3.40 eV.", "At a charge of −3, with two unpaired electrons and 87% of the atoms' spin on one Ni, it has 6 O at 1.88 to 2.22 Å, where Nb had 6 O at 1.80 to 2.32 Å. At a charge of −2, with three unpaired electrons and 67% of the atoms' spin on one Ni, it has 5 O at 1.79 to 2.08 Å, where Nb had 5 O at 1.80 to 2.16 Å. At a charge of −1, with two unpaired electrons and 83% of the atoms' spin on one Ni and one O, it has 6 O at 1.80 to 2.09 Å, where Nb had 5 O at 1.80 to 2.16 Å, and lies 0.3 Å off the site. At a charge of +1, it has 6 O at 1.84 to 1.90 Å, where Nb had 5 O at 1.80 to 2.16 Å, and lies 0.5 Å off the site, and one O atom has moved 1.0 Å off its site, and two O have formed a bond of 1.43 Å. At a charge of +2, with one unpaired electron and 83% of the atoms' spin on two O, it has 6 O at 1.80 to 1.92 Å, where Nb had 5 O at 1.80 to 2.16 Å, and lies 0.5 Å off the site, and one O atom has moved 1.1 Å off its site, and two O have formed a bond of 1.29 Å.", "At a charge of +3, HSE06 leaves a force of 1.8 eV/Å, net of any in the perfect cell, on an atom, so that state might gain up to some tenths of an eV by relaxing.", "Where Ni has a partly filled d or f shell, its levels are less sure, since its structures and spins come from semilocal functionals, and a hybrid too can misplace such a shell. That near the valence-band top, and at so high a charge, (+3/+2) may not lie in the gap at all, given the error of the correction for the cell's size.", "In the study in r²SCAN, the last hole at a charge of +3 is bound hardly more deeply, if at all, than one that traps itself in the perfect crystal, which gains 0.64 eV with its self-interaction avoided. So it may belong or pass to the host, and that charge may not be stable. In such a compound of Nb, HSE06's gap may be too wide as well as too narrow, and the levels' depths err with it.", "The remaining notes are on the crystal's structure and ground state.", "The crystal lies 45 meV per atom above another structure of this formula, a measured one (COD 1524100) in space group P2/c."]}, "run_times": {"this_property": ["Our DFT code, r²SCAN single point (12 atoms, 72 k-points): 7 s on 4 vCPUs (Intel Xeon).", "Our DFT code, HSE06 single point with band energies (12 atoms, 36 k-points, bands at 5 k-points): 40 s on 16 vCPUs (Intel Xeon).", "Our DFT code, r²SCAN single point with band energies (12 atoms, 135 k-points, bands at 4 k-points): 13 s on 4 vCPUs (Intel Xeon).", "Our DFT code, r²SCAN DFPT Γ-point phonons, permittivity and Born charges with their ground state (12 atoms, 72 k-points, further k-points of its own for the field's response): 22 s on 16 vCPUs (AMD EPYC).", "pydefect, finite-size charge corrections, 51 runs: 2 to 4 s each on 4 vCPUs, summing to 2.0 min.", "Its runs, timed or not, include those on the perfect crystal, and the semilocal search for the defect's structures."]}}